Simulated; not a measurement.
{"formula": "NbCo3", "space_group": "P6_3mc", "property": "relaxed structure and ground state", "method": {"name": "revPBE+D3", "program": "dft", "in_general": "The crystal is relaxed with density functional theory in a plane-wave PAW code, using revPBE+D3, with spin. That is revPBE, a GGA functional, with the D3(BJ) correction for dispersion forces. DFT starts from a learned potential's guess (PET-MAD or PET-OMat) where that lies near the starting structure, and from the starting structure too where the guess goes far. A few collinear magnetic orders are tried wherever a moment survives, and the relaxation keeps the starting symmetry unless such an order lowers it. All this is at 0 K, for perfectly ordered crystals, without zero-point energy, spin–orbit coupling or a Hubbard U.", "caveats": ["The real crystal is a Laves phase of the MgNi₂ type, with Co on a quarter of the Nb sites. This is an ordered model of it."]}, "values": {"volume_Å3_per_atom": 11.82, "density_g_per_cm3": 9.47, "formation_energy_eV_per_atom": -0.118, "band_gap_eV": 0.0, "magnetic_order": "ferromagnetic", "net_spin_moment_μB_per_formula_unit": 1.94, "largest_atomic_spin_moment_μB": 1.4}, "structure": {"cell": {"a": 4.643, "c": 15.199}, "sites": [["Nb", "2a", 0, 0, 0], ["Nb", "2a", 0, 0, 0.1885], ["Nb", "2b", "1/3", "2/3", 0.2691], ["Co", "2b", "1/3", "2/3", 0.4485], ["Co", "2b", "1/3", "2/3", 0.7243], ["Co", "2b", "1/3", "2/3", 0.9724], ["Co", "6c", 0.1646, 0.8354, 0.8501], ["Co", "6c", 0.4998, 0.5002, 0.5986]], "relaxed_in": "revPBE+D3", "starting_structure": "a calculated one from the Materials Project", "before_relaxation": {"space_group": "P6_3mc", "cell": {"a": 4.72, "c": 15.472}, "sites": [["Nb", "2a", 0, 0, 0], ["Nb", "2a", 0, 0, 0.19], ["Nb", "2b", "1/3", "2/3", 0.2693], ["Co", "2b", "1/3", "2/3", 0.4484], ["Co", "2b", "1/3", "2/3", 0.7239], ["Co", "2b", "1/3", "2/3", 0.9725], ["Co", "6c", 0.1648, 0.8352, 0.8505], ["Co", "6c", 0.4997, 0.5003, 0.5988]]}}, "notes_on_the_results": {"notes": ["Relaxed NbCo₃: space group P6_3mc, 24 atoms in the primitive cell, 11.82 Å³ per atom, 9.47 g/cm³", "Neighbours: Nb1 has 15 Co at 2.64 to 2.79 Å and 1 Nb at 2.87 Å. Nb2 has 12 Co (6 at 2.69, 3 at 2.73 and 3 at 2.79 Å) and 4 Nb (1 at 2.87 and 3 at 2.95 Å). Nb3 has 13 Co at 2.63 to 2.92 Å and 3 Nb at 2.95 Å. Co1 has 12 Co (3 at 2.65, 3 at 2.70 and 6 at 2.76 Å) and 4 Nb (1 at 2.73 and 3 at 2.79 Å). Co2 has 6 Co (3 at 2.33 and 3 at 2.34 Å) and 6 Nb (3 at 2.73 and 3 at 2.77 Å) [icosahedron]. Co3 has 9 Co (3 at 2.30, 3 at 2.34 and 3 at 2.70 Å) and 3 Nb at 2.71 Å [icosahedron]. Co4 has 8 Co (6 at 2.29 to 2.35 and 2 at 2.76 Å) and 4 Nb (2 at 2.63, 1 at 2.64 and 1 at 2.79 Å) [icosahedron]. Co5 has 7 Co (6 at 2.32 to 2.34 and 1 at 2.65 Å) and 5 Nb (2 at 2.69, 2 at 2.76 and 1 at 2.92 Å) [icosahedron].", "Formation energy: −0.118 eV per atom, from bcc Nb (space group Im-3m) and ferromagnetic hcp Co (space group P6_3/mmc).", "Magnetism: undecided, since the lowest states are too close to rank with confidence. One has opposed spins and no net moment, and the results here are for another, which is ferromagnetic, with a net moment of 1.94 μB per formula unit (μ₀M = 0.479 T). The moments within atomic spheres, whose radii are about 0.4 of each atom's shortest bond and so grow with it, are Nb1 −0.18, Nb2 −0.16, Nb3 −0.22, Co1 1.40, Co2 0.65, Co3 0.92, Co4 0.65, Co5 0.66 μB.", "This is the lowest state found from 89 collinear starts. On the structure relaxed from parallel spins, rougher runs with fewer k-points give the states these energies in meV per Co, by the share of Co2–Co5 pairs that are opposed: parallel, 0; half at 2.33 Å, +1.6; all at 2.33 Å, +4.0; no moments, +30. With each relaxed and with the full k-points, the best other state lies 1.2 meV per Co higher.", "Band gap (revPBE+D3): none, so it is a metal. The density of states at the Fermi level, averaged over about 0.1 eV, is 1.38 per eV per atom. Its spin polarisation is 46%, in favour of the minority spin."]}, "run_times": {"this_calculation": ["The learned potential PET-OMat, first guess at the structure, which DFT may not use (24 atoms): 7 s on 4 vCPUs (Intel Xeon).", "revPBE+D3 single point, 3 runs (24 atoms): from 22 s (192 k-points, light settings) to 58 s (50 k-points, spin-polarised) on 4 vCPUs (AMD EPYC), summing to 2.1 min.", "revPBE+D3 single point, 4 runs (spin-polarised): from 22 s (24 atoms, 192 k-points, light settings) to 2.0 min (48 atoms, 242 k-points) on 16 vCPUs, summing to 4.1 min.", "revPBE+D3 relaxation, 2 runs (spin-polarised): 2.1 min (48 atoms, 242 k-points, 4 steps) and 2.6 min (24 atoms, 192 k-points, 6 steps) on 16 vCPUs.", "revPBE+D3 single point, 58 runs (24 atoms, 192 k-points, spin-polarised, light settings): 48 s to 19 min each on 16 vCPUs, summing to 4.9 h.", "revPBE+D3 single point, 8 runs (24 atoms, 192 k-points, spin-polarised, light settings): 2.2 to 13 min each on 4 vCPUs, summing to 55 min.", "revPBE+D3 single point, 20 runs (spin-polarised, light settings): from 3.5 min (24 atoms, 192 k-points) to 16 min (48 atoms, 128 k-points) on 32 vCPUs, summing to 2.4 h.", "revPBE+D3 single point, with its SCF unconverged, 3 runs (24 atoms, 192 k-points, spin-polarised, light settings): 15 to 23 min each on 4 vCPUs (Intel Xeon), summing to 60 min.", "revPBE+D3 single point, with its SCF unconverged, 5 runs (24 atoms, 192 k-points, spin-polarised, light settings): 3.0 to 28 min each on 16 vCPUs, summing to 56 min.", "revPBE+D3 single point with band energies (24 atoms, 484 k-points, bands at 90 k-points, spin-polarised): 91 s on 16 vCPUs (AMD EPYC).", "s-dftd3, D3 dispersion energies at several volumes (24 atoms): 2 s on 4 vCPUs (AMD EPYC).", "Together these used 179 vCPU-hours."]}}